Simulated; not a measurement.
{"series": "Ir adatoms at steps of Au", "what_changes": "the step", "about": "These values are gathered from the members' own records, and the series may have further members that aren't given here. A pair of members is compared in the methods that have both. The methods disagree on it if two put it in opposite orders, each by more than any stated margin, and it's otherwise too close to tell if one is within that margin. Signs are counted likewise. A percentage is null where the mean size is within the margin. Agreement between methods doesn't show that they're right.", "quantities": [{"quantity": "barrier for hopping along the step's foot, in eV", "methods_and_checks": ["Plane-wave PAW in the DFT code. Sites and paths were searched on a learned potential that was corrected to each member's first method, and were converged in every semilocal one, while any hybrid's values are single points. The steps lie only four to six rows apart, and wider terraces weren't tried. That, the slab's thinness and its k-mesh can each move a small value by a large part of itself. A barrier for hopping is the highest saddle on the lowest route that was found from the adatom's lowest site to a copy of it, less that site's energy. Against 5 measured barriers along steps, r²SCAN+rVV10's median error is 35% (0.27 eV), and against 10 measured Ehrlich–Schwoebel barriers it is 0.15 eV (120% of their mean size), with 0.68 eV the worst. PBEsol's are 39% and 136%, and RPBE's 30% and 98%. Always guessing the median measured value would err by 18% and 0.05 eV (44%), so both miss our marks. It was noticed afterwards that one measured descent probably counts from a trap at the step's brink. Counted so, r²SCAN+rVV10's median error falls to 0.10 eV (85%), which still misses. Real steps have kinks, at which descent can be easier."], "members": [{"member": "a B step (with a triangular microfacet) of Au(111)", "note": "Its own record lists a doubt, and the adatom is only metastable on the surface.", "r²SCAN+rVV10": 0.556, "PBEsol": 0.615}, {"member": "an A step (with a square microfacet) of Au(111)", "note": "Its own record lists a doubt, and the adatom is only metastable on the surface.", "r²SCAN+rVV10": 0.858, "PBEsol": 0.988, "RPBE": 0.821}], "agreement": {"margin": 0.02, "all methods": {"on_each_member's_sign": {"agree": 2, "disagree": 0}, "on_each_pair's_order": {"agree": 1, "disagree": 0}}, "PBEsol against r²SCAN+rVV10": {"on_each_member's_sign": {"agree": 2, "disagree": 0}, "on_each_pair's_order": {"agree": 1, "disagree": 0}, "mean_difference": 0.0945, "mean_absolute_difference_as_percent_of_the_mean_size": 13.4, "mean_absolute_difference_in_changes_between_members_as_percent_of_their_mean_size": 23.5}}}, {"quantity": "Ehrlich–Schwoebel barrier, by a hop, in eV", "methods_and_checks": ["Plane-wave PAW in the DFT code. Sites and paths were searched on a learned potential that was corrected to each member's first method, and were converged in every semilocal one, while any hybrid's values are single points. The steps lie only four to six rows apart, and wider terraces weren't tried. That, the slab's thinness and its k-mesh can each move a small value by a large part of itself. An Ehrlich–Schwoebel barrier is the descent's saddle less that of the terrace's hop. Against 5 measured barriers along steps, r²SCAN+rVV10's median error is 35% (0.27 eV), and against 10 measured Ehrlich–Schwoebel barriers it is 0.15 eV (120% of their mean size), with 0.68 eV the worst. PBEsol's are 39% and 136%, and RPBE's 30% and 98%. Always guessing the median measured value would err by 18% and 0.05 eV (44%), so both miss our marks. It was noticed afterwards that one measured descent probably counts from a trap at the step's brink. Counted so, r²SCAN+rVV10's median error falls to 0.10 eV (85%), which still misses. Real steps have kinks, at which descent can be easier."], "members": [{"member": "a B step (with a triangular microfacet) of Au(111)", "note": "Its own record lists a doubt, and the adatom is only metastable on the surface.", "r²SCAN+rVV10": 0.242, "PBEsol": 0.179}, {"member": "an A step (with a square microfacet) of Au(111)", "note": "Its own record lists a doubt, and the adatom is only metastable on the surface.", "r²SCAN+rVV10": 0.253, "PBEsol": 0.512, "RPBE": 0.277}], "agreement": {"margin": 0.02, "all methods": {"on_each_member's_sign": {"agree": 2, "disagree": 0}, "on_each_pair's_order": {"agree": 0, "disagree": 0, "too_close_to_tell": 1}}, "PBEsol against r²SCAN+rVV10": {"on_each_member's_sign": {"agree": 2, "disagree": 0}, "on_each_pair's_order": {"agree": 0, "disagree": 0, "too_close_to_tell": 1}, "mean_difference": 0.098, "mean_absolute_difference_as_percent_of_the_mean_size": 65.1, "mean_absolute_difference_in_changes_between_members_as_percent_of_their_mean_size": null}}}, {"quantity": "Ehrlich–Schwoebel barrier, by exchange, in eV", "methods_and_checks": ["Plane-wave PAW in the DFT code. Sites and paths were searched on a learned potential that was corrected to each member's first method, and were converged in every semilocal one, while any hybrid's values are single points. The steps lie only four to six rows apart, and wider terraces weren't tried. That, the slab's thinness and its k-mesh can each move a small value by a large part of itself. An Ehrlich–Schwoebel barrier is the descent's saddle less that of the terrace's hop. Against 5 measured barriers along steps, r²SCAN+rVV10's median error is 35% (0.27 eV), and against 10 measured Ehrlich–Schwoebel barriers it is 0.15 eV (120% of their mean size), with 0.68 eV the worst. PBEsol's are 39% and 136%, and RPBE's 30% and 98%. Always guessing the median measured value would err by 18% and 0.05 eV (44%), so both miss our marks. It was noticed afterwards that one measured descent probably counts from a trap at the step's brink. Counted so, r²SCAN+rVV10's median error falls to 0.10 eV (85%), which still misses. Real steps have kinks, at which descent can be easier."], "members": [{"member": "a B step (with a triangular microfacet) of Au(111)", "note": "Its own record lists a doubt, and the adatom is only metastable on the surface.", "r²SCAN+rVV10": -0.277, "PBEsol": -0.362}, {"member": "an A step (with a square microfacet) of Au(111)", "note": "Its own record lists a doubt, and the adatom is only metastable on the surface.", "r²SCAN+rVV10": -0.343, "PBEsol": -0.394, "RPBE": -0.365}], "agreement": {"margin": 0.02, "all methods": {"on_each_member's_sign": {"agree": 2, "disagree": 0}, "on_each_pair's_order": {"agree": 1, "disagree": 0}}, "PBEsol against r²SCAN+rVV10": {"on_each_member's_sign": {"agree": 2, "disagree": 0}, "on_each_pair's_order": {"agree": 1, "disagree": 0}, "mean_difference": -0.068, "mean_absolute_difference_as_percent_of_the_mean_size": 21.9, "mean_absolute_difference_in_changes_between_members_as_percent_of_their_mean_size": 51.5}}}, {"quantity": "energy at the step's foot, from the terrace, in eV", "methods_and_checks": ["Plane-wave PAW in the DFT code. Sites and paths were searched on a learned potential that was corrected to each member's first method, and were converged in every semilocal one, while any hybrid's values are single points. The steps lie only four to six rows apart, and wider terraces weren't tried. That, the slab's thinness and its k-mesh can each move a small value by a large part of itself. It is negative where the step's foot binds the adatom more strongly than the terrace does. It wasn't checked against measurements."], "members": [{"member": "a B step (with a triangular microfacet) of Au(111)", "note": "Its own record lists a doubt, and the adatom is only metastable on the surface.", "r²SCAN+rVV10": -1.152, "PBEsol": -1.253}, {"member": "a close-packed step of Au(100)", "note": "Its own record lists a doubt, and the adatom is only metastable on the surface.", "r²SCAN+rVV10": -0.249, "PBEsol": -0.294, "RPBE": -0.16}, {"member": "an A step (with a square microfacet) of Au(111)", "note": "Its own record lists a doubt, and the adatom is only metastable on the surface.", "r²SCAN+rVV10": -1.347, "PBEsol": -1.434, "RPBE": -1.064}], "agreement": {"margin": 0.02, "all methods": {"on_each_member's_sign": {"agree": 3, "disagree": 0}, "on_each_pair's_order": {"agree": 3, "disagree": 0}}, "PBEsol against r²SCAN+rVV10": {"on_each_member's_sign": {"agree": 3, "disagree": 0}, "on_each_pair's_order": {"agree": 3, "disagree": 0}, "mean_difference": -0.0777, "mean_absolute_difference_as_percent_of_the_mean_size": 8.5, "mean_absolute_difference_in_changes_between_members_as_percent_of_their_mean_size": 5.1}, "RPBE against r²SCAN+rVV10": {"on_each_member's_sign": {"agree": 2, "disagree": 0}, "on_each_pair's_order": {"agree": 1, "disagree": 0}, "mean_difference": 0.186, "mean_absolute_difference_as_percent_of_the_mean_size": 23.3, "mean_absolute_difference_in_changes_between_members_as_percent_of_their_mean_size": 17.7}}}, {"quantity": "adsorption energy at the step's foot, in eV", "methods_and_checks": ["Plane-wave PAW in the DFT code. Sites and paths were searched on a learned potential that was corrected to each member's first method, and were converged in every semilocal one, while any hybrid's values are single points. The steps lie only four to six rows apart, and wider terraces weren't tried. That, the slab's thinness and its k-mesh can each move a small value by a large part of itself. An adsorption energy is from the clean slab and the free atom, and is negative where the atom binds. Against 26 measured adsorption energies of metal atoms, nearly all on metals, r²SCAN+rVV10's median error is 26% (0.53 eV; always guessing the measured median gives 15%), and it binds too strongly in 21. That misses our mark of 10%."], "members": [{"member": "a B step (with a triangular microfacet) of Au(111)", "note": "Its own record lists a doubt, and the adatom is only metastable on the surface.", "r²SCAN+rVV10": -4.694, "PBEsol": -5.466}, {"member": "a close-packed step of Au(100)", "note": "Its own record lists a doubt, and the adatom is only metastable on the surface.", "r²SCAN+rVV10": -4.742, "PBEsol": -5.543, "RPBE": -3.907}, {"member": "an A step (with a square microfacet) of Au(111)", "note": "Its own record lists a doubt, and the adatom is only metastable on the surface.", "r²SCAN+rVV10": -4.855, "PBEsol": -5.646, "RPBE": -4.025}], "agreement": {"margin": 0.02, "all methods": {"on_each_member's_sign": {"agree": 3, "disagree": 0}, "on_each_pair's_order": {"agree": 3, "disagree": 0}}, "PBEsol against r²SCAN+rVV10": {"on_each_member's_sign": {"agree": 3, "disagree": 0}, "on_each_pair's_order": {"agree": 3, "disagree": 0}, "mean_difference": -0.788, "mean_absolute_difference_as_percent_of_the_mean_size": 16.5, "mean_absolute_difference_in_changes_between_members_as_percent_of_their_mean_size": 18.0}, "RPBE against r²SCAN+rVV10": {"on_each_member's_sign": {"agree": 2, "disagree": 0}, "on_each_pair's_order": {"agree": 1, "disagree": 0}, "mean_difference": 0.833, "mean_absolute_difference_as_percent_of_the_mean_size": 17.3, "mean_absolute_difference_in_changes_between_members_as_percent_of_their_mean_size": 4.4}}}]}